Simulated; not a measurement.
{"formula": "InSn2I5", "space_group": "I4/mcm", "property": "spin–orbit splittings at the band edges", "method": {"name": "r²SCAN with spin–orbit coupling", "program": "dft", "known_error": "In our tests on 11 semiconductors with no atom heavier than tellurium, r²SCAN's split-off energies were typically 5% under the measured ones (in Carrier and Wei, arXiv:cond-mat/0403409), while its gaps are usually too narrow, and its spin splittings have had only one test against measurement (Sakano et al., arXiv:1205.3005)."}, "notes": ["The bands, and so the gap, were made self-consistent with spin–orbit coupling, with no atom moved.", "The crystal has an inversion, which with time reversal keeps every level twofold, so no band's spins are split.", "Coordinates of k are in the reciprocal axes of the conventional cell.", "The remaining notes are on the crystal's structure and ground state.", "The gap of a halide in r²SCAN+rVV10 is typically 25 to 35% too narrow, by our tests.", "With spin–orbit coupling a gap in r²SCAN+rVV10 is usually too narrow, so it needn't be nearer the real one than the gap without."], "values": {"r²SCAN_gap_without_the_coupling_eV": 1.47, "r²SCAN_gap_with_the_coupling_eV": 1.36, "valence_top_at": "near k = (0.63, 0, 0.01)", "conduction_bottom_at": "zone-boundary point k = (0, 0, 1)", "valence_spin_splitting_meV": 0, "valence_spin_splitting_coefficient_α_eV_Å": 0, "conduction_spin_splitting_meV": 0, "conduction_spin_splitting_coefficient_α_eV_Å": 0}, "structure": {"cell": {"a": 8.766, "c": 15.226}, "sites": [["In", "4a", 0, 0, 0.25], ["Sn", "8h", 0.1724, 0.6724, 0], ["I", "4c", 0, 0, 0], ["I", "16l", 0.159, 0.659, 0.3584]], "relaxed_in": "r²SCAN+rVV10", "starting_structure": "a calculated one from the Materials Project"}, "ground_state": {"method": "r²SCAN+rVV10", "program": "dft", "energy_above_hull_meV_per_atom": 12, "magnetic_order": "none"}, "notes_on_the_results": {"notes": ["Without the coupling, neither edge is a threefold level that lies clear of the other bands, so no split-off energy is given."]}, "run_times": {"this_property": ["r²SCAN single point, 2 runs (16 atoms): 14 s (16 k-points) and 19 s (75 k-points) on 4 vCPUs (AMD EPYC).", "r²SCAN single point with band energies, 2 runs (16 atoms, 16 k-points): 13 s (bands at 27 k-points) and 18 s (bands at 38 k-points) on 16 vCPUs (AMD EPYC).", "r²SCAN single point with band energies, 2 runs (16 atoms, 16 k-points, bands at 15 k-points): 20 to 25 s each on 4 vCPUs (AMD EPYC).", "r²SCAN+SOC single point with band energies (16 atoms, 16 k-points, with a search for the band edges over many further k-points): 54 s on 16 vCPUs (AMD EPYC).", "Together these used 28 vCPU-minutes."]}}